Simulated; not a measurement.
{"formula": "CdSnGe2Cl8", "space_group": "P-1", "property": "refractive index and optical absorption", "method": {"name": "r²SCAN+rVV10 by independent particles, moved to HSE06's gap, without excitons, local fields, phonons or spin–orbit coupling", "program": "dft", "known_error": "In our tests on 54 crystals with direct gaps over 1.2 eV, it missed the refractive index measured below the gap by 3% on average, while Abbe numbers were about a quarter too high, and absorption near the edge was often only half the measured."}, "notes": ["The onsets share the error of HSE06's gap. In our tests on 31 oxides and halides of Zn, Cd, Ga, In, Ge, Sn or Sb, HSE06's gap was nearly always narrower than the measured one, by 0.55 eV on average.", "Coordinates of k are in the reciprocal axes of the conventional cell.", "The remaining notes are on the crystal's structure and ground state.", "The gap of a halide in r²SCAN+rVV10 is typically 25 to 35% too narrow, by our tests."], "values": {"refractive_index_at_long_wavelengths": 2.07, "electronic_permittivity": 4.27, "refractive_index_at_589_nm": 2.16, "refractive_index_at_589_nm_by_polarisation": {"at 39° from a": 2.12, "at 41° from c": 2.16, "at 39° from b": 2.19}, "birefringence_at_long_wavelengths": 0.059, "birefringence_at_589_nm": 0.068, "abbe_number": 16, "onset_of_direct_absorption_at_1_per_μm_eV": 3.67, "onset_above_band_gap_eV": 0.33, "onset_of_direct_absorption_at_10_per_μm_eV": 3.91, "direct_absorption_at_589_nm_per_μm": 0, "efficiency_of_an_ideal_solar_cell_0.5_μm_thick_by_direct_absorption_percent": 0.6}, "structure": {"cell": {"a": 5.949, "b": 6.623, "c": 8.272, "alpha": 89.14, "beta": 90.09, "gamma": 88.39}, "sites": [["Cd", "1a", 0, 0, 0], ["Sn", "1b", 0, 0, 0.5], ["Ge", "2i", 0.4833, 0.4566, 0.7594], ["Cl", "2i", 0.2121, 0.8186, 0.7721], ["Cl", "2i", 0.2444, 0.3327, 0.9633], ["Cl", "2i", 0.2815, 0.8765, 0.2371], ["Cl", "2i", 0.2597, 0.3486, 0.5403]], "relaxed_in": "r²SCAN+rVV10", "starting_structure": "a calculated one from the Alexandria database"}, "ground_state": {"method": "r²SCAN+rVV10", "program": "dft", "energy_above_hull_meV_per_atom": 57, "magnetic_order": "none"}, "notes_on_the_results": {"notes": ["Every transition is moved up by 0.58 eV, which makes the least direct gap 3.59 eV, as in HSE06. The band gap in HSE06 is 3.34 eV, and without phonons nothing is absorbed between the two.", "The transition across r²SCAN+rVV10's least direct gap, at a point near k = (0.24, −0.17, 0.41), is weak: its Kane energy 2|p|²/m is 0.24 eV, as a mean over polarisations. The first transition at that point whose mean Kane energy is 1 eV or more lies 0.47 eV higher.", "Some polarisation reaches 1 per μm at 3.61 eV, and at 3.92 eV all of them do, a spread of 0.31 eV. The first polarisation lies at 16° from b and the last at 17° from c, 89° apart.", "Up to 11 eV, the mean ε₂, smoothed by 0.1 eV, has a peak of 6.9 at 6.4 eV."]}, "run_times": {"this_property": ["HSE06 single point with band energies (12 atoms, 36 k-points, bands at 8 k-points): 14 s on 16 vCPUs (AMD EPYC).", "r²SCAN+rVV10 single point with independent-particle optics (12 atoms, 60 k-points, 118 bands, k·p interpolation between the k-points): 38 s on 16 vCPUs (Intel Xeon).", "r²SCAN+rVV10 single point with independent-particle optics (12 atoms, 60 k-points, 1 k-point for the optics, 26 empty bands): 20 s on 16 vCPUs (Intel Xeon).", "Together these used 19 vCPU-minutes."]}}